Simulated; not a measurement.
{"formula": "Mn7SnN2", "space_group": "P4/mmm", "property": "magnetocrystalline anisotropy and orbital moments", "method": {"name": "r²SCAN with spin–orbit coupling, in the projected form, by second variation, summed by tetrahedra, without the spins' canting", "program": "dft", "known_error": "On 20 ferromagnetic metals in our tests, given their measured structures and orders, it had the measured easy direction for 16 and the anisotropy constant within a factor of two for 10, but another order can reverse its sign. r²SCAN has no unique form for spins that can tilt. On 60 random magnets with small cells, in the DFT code but with smearing, older PAW data and coarser k-meshes, the spin–orbit part in its multicollinear form, which we trust less, differed from the projected form's by a median of 21%, and had the other sign for 6."}, "notes": ["The anisotropy is for 0 K, and includes the dipolar energy. We haven't tested the orbital moments against measurements.", "The remaining notes are on the crystal's structure and ground state.", "r²SCAN can give a metal moments that are too large, or that the real one lacks, and can choose the wrong order.", "r²SCAN's large moments on Mn made several metals' volumes over 5% too large in our tests."], "caution": "Some of these results are doubtful; see the notes after them.", "structure": {"cell": {"a": 4.038, "c": 8.062}, "sites": [["Mn", "1a", 0, 0, 0], ["Mn", "1b", 0, 0, 0.5], ["Mn", "1c", 0.5, 0.5, 0], ["Mn", "4i", 0, 0.5, 0.2353], ["Sn", "1d", 0.5, 0.5, 0.5], ["N", "2g", 0, 0, 0.2442]], "relaxed_in": "r²SCAN", "starting_structure": "a calculated one from the Alexandria database"}, "values": {"anisotropy_constant_MJ_per_m3": -0.012, "anisotropy_energy_meV_per_magnetic_atom": -0.0013, "easy_plane_at_right_angles_to": "c", "direction_is_clear_of_the_k_point_error": false, "spin_magnetisation_T": 0.33, "orbital_moments_μB": {"spins along c": {"Mn1": 0.02, "Mn2": 0.028, "Mn3": 0.012, "Mn4": 0.012, "Sn": 0.003, "N": -0.003}, "spins along a": {"Mn1": 0.004, "Mn2": 0.009, "Mn3": 0.006, "Mn4": 0.014, "Sn": 0.005, "N": 0.001}}}, "ground_state": {"method": "r²SCAN", "program": "dft", "energy_above_hull_meV_per_atom": 0, "magnetic_order": "ferrimagnetic"}, "notes_on_the_results": {"notes": ["In the calculated order, spins are opposed in all of the Mn1–Mn4 pairs at 2.77 Å and in all of the Mn3–Mn4 pairs at 2.77 Å. An element's sites are numbered as they come in the structure. The real crystal's pattern can be another.", "Spin–orbit coupling is added to the collinear state by second variation. In r²SCAN the spin moments within atomic spheres are Mn1 −2.53, Mn2 −3.30, Mn3 −3.91, Mn4 3.19, N −0.05 μB.", "The spins come out lying in the plane at right angles to c. Along c they cost 0.0013 meV per magnetic atom more, so K = −0.012 MJ/m³, to within about 0.050 from the k-points and how they are summed. K is too near its error, so which direction is easier isn't settled.", "In meV per magnetic atom, the energy along a less that along c is made of +0.105 from spin–orbit coupling in second variation with smearing, +0.002 from removing the smearing and −0.108 from the dipolar fields between the atoms (without a sample's shape). Half the change in each element's spin–orbit energy is Mn +0.096, Sn +0.007, N +0.000. That splits what two elements cause together equally between them, and would add up to the first part if second order were exact.", "Orbital moments are means over a site's atoms, projected on orthogonalised (Löwdin) atomic orbitals, in second variation, and positive where parallel to the atom's spin.", "The anisotropy field 2|K|/M would be 0.087 T, but no field, magnetic hardness or energy product is given as a value, since K's sign isn't settled.", "The dipolar part is summed over the spin density of the run without spin–orbit coupling. It leaves out each atom's field on itself, taking an atom to be all the points that lie nearest to it. With touching spheres as the atoms, it would be −0.103 meV per magnetic atom, in place of −0.108.", "In its projected form, r²SCAN sees the spin density only along the direction that is being tested, so a tilt of the spins away from that direction has no exchange field. Symmetry lets the spins cant when they lie along some of these directions. The projected form leaves out the energy of that canting, which can exceed the whole anisotropy, and reverse its sign.", "The moments in this calculation differ from the ground state's by up to 0.53 μB, so it may be in another electronic state, with another anisotropy.", "By the DFT code's own check, the state without spin–orbit coupling may be unstable. No lower one was sought, and it could have another anisotropy.", "The finest k-mesh has 3,240 points. The directions' energies are summed on it by tetrahedra, which have no smearing but converge more slowly with the k-mesh. The density, the spin and orbital moments and the elements' shares have a Gaussian smearing of 0.1 eV. The PAW data and the cutoff, of 561 eV, are the defaults of the DFT code."]}, "run_times": {"this_property": ["r²SCAN single point (10 atoms, 405 k-points, spin-polarised): 30 s on 4 vCPUs (Intel Xeon).", "NumPy and SciPy, dipolar sum over the spin density: 5 s on 4 vCPUs (Intel Xeon).", "r²SCAN single point with force-theorem magnetic anisotropy, continued from the converged state (10 atoms, 405 k-points, 3,240-point k-mesh for the non-self-consistent bands, spin-polarised): 2.8 min on 4 vCPUs (Intel Xeon).", "Together these used 14 vCPU-minutes."]}}